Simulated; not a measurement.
{"material": "Y4RuCd", "space_group": "F-43m (216)", "method": "Plane-wave PAW DFT in our DFT code, on a perfect, fully ordered crystal, which may really be disordered, or stable only at another pressure or temperature. The main method, r²SCAN, relaxed it at 0 K within its space group, and searched its primitive cell for a lower electronic or magnetic state. Its Fermi surface is in r²SCAN, PBEsol, LAK (the meta-GGA of Lebeda, Aschebrock and Kümmel), HSE06 and r²SCAN with spin–orbit coupling, all from that structure and any moments, with no further search. Spin–orbit coupling is left out unless it's named. The interpolated bands were cut into sheets at a row of energies, for a thermal mean at 295 K, and Chambers's formula was summed over the electrons' semiclassical orbits on them, without magnetic breakdown. Except in any section on phonons, the scattering isn't calculated. Every state is assumed to have either the same mean free path λ or the same relaxation time, whose size then cancels from the weak-field Hall coefficient. In r²SCAN, PBEsol, LAK, HSE06 and r²SCAN with spin–orbit coupling the sheets are the program's coarser ones, since the run with the usual ones failed. The Hall tensors for assumed scattering in r²SCAN, PBEsol, LAK, HSE06 and r²SCAN with spin–orbit coupling, at 295 K, and any bands' parts of them, come instead from further runs, in which our own code summed the weak-field limit of Chambers's formula over the sheets' triangles, with no orbits. Those sheets were cut at the usual accuracy. In r²SCAN, PBEsol, LAK, HSE06 and r²SCAN with spin–orbit coupling that sum took a denser row of energies, since its terms change sharply with energy.", "definitions": "The Hall tensor R is that of E = (R B) × J, and is negative for electrons. Its mean is a third of its trace. The Hall density is 1/|eR|, from that mean, and counts the carriers only for a single round pocket. ρλ is the resistivity times an equal path, and its mean is that of the mean conductivity. The Hall mobility is the size of the mean R over the mean resistivity, so in an anisotropic metal it mixes directions. It's left out where the anisotropy is extreme, or puts it above the mobility for every choice of axes. The ballistic conductance is per area of the named plane. x lies along a, y in the plane of a and b, and z at right angles to both.", "tests": "Our tests, as shares of a Hall tensor's largest component (or of 0.5e-10 m³/C, if that is more), for assumed scattering: in the main method, finer meshes and sheets moved about 4,000 metals' tensors at 0 K by a median 0.3%, about one in 100 by over 10%, and the worst by 56%. Our own sum over the triangles stands in for the orbits where the usual sheets failed, where ρλ differs over tenfold between directions, or where the tensors at 0 and 295 K lie very far apart. In PBEsol, VASP with BoltzTraP2 repeated 131 cells of up to 8 atoms within a median 2.5% for equal paths and 5% for equal times, though a tenth were over about 20% off, and the worst 73%. The finer settings moved the mean transverse magnetoresistance at 100 T nm by a median 0.3% of itself and up to 20%, where it's over 0.001%. HSE06's k-mesh is twice as coarse as the others', and neither it nor the phonons' meshes were tested.", "lab_check": "Our Hall coefficients missed their lab check, which was fixed beforehand for equal paths. In 15 nonmagnetic compounds at room temperature, two of them silicides and none an aluminide, the main method's differed from the measured ones by a median 59%, with one sign wrong, and 5 of 14 elements' signs were wrong too. For equal times the compounds' differed by 57%, with no sign wrong. With the phonons' own scattering they differed by 39%, with no sign wrong, in the 14 that gave a value. Most of the measurements are of films or were read off figures, and three doubtful ones were left out. Other studies of three of our worst misses, which we looked for only afterwards, differ from those used by up to tenfold and lie nearer to ours, so these figures may overstate our errors up to twofold.", "doubts": ["Some of these results are doubtful; see the notes after them."], "with_the_phonons'_scattering": "Its phonons weren't calculated, so its stability is unchecked too.", "Hall_coefficient_at_295_K_for_assumed_scattering_1e-10_m3_C": {"r²SCAN": {"equal_mean_free_paths": 3.21, "equal_relaxation_times": 11.6}, "PBEsol": {"equal_mean_free_paths": 0.932, "equal_relaxation_times": 3.94}, "LAK": {"equal_mean_free_paths": 2.9, "equal_relaxation_times": 12.7}, "HSE06": {"equal_mean_free_paths": 1.11, "equal_relaxation_times": -3.25}, "r²SCAN with spin–orbit coupling": {"equal_mean_free_paths": 1.16, "equal_relaxation_times": 5.79}}, "its_mean_for_equal_paths": {"sign": "All 5 methods with a value have it positive, though they share that assumption.", "range_across_methods_1e-10_m3_C": 2.28, "as_percent_of_their_mean_size": 120.0, "equal_times_give_the_opposite_sign_in": ["HSE06"]}, "from_that_mean": {"r²SCAN": {"sign": "as of holes", "Hall_density_1e22_per_cm3": 1.94, "Hall_density_per_atom": 0.511, "Hall_mobility_for_each_nm_of_path_cm2_V_s": 0.505}, "PBEsol": {"sign": "as of holes", "Hall_density_1e22_per_cm3": 6.7, "Hall_density_per_atom": 1.76, "Hall_mobility_for_each_nm_of_path_cm2_V_s": 0.151}, "LAK": {"sign": "as of holes", "Hall_density_1e22_per_cm3": 2.15, "Hall_density_per_atom": 0.566, "Hall_mobility_for_each_nm_of_path_cm2_V_s": 0.434}, "r²SCAN with spin–orbit coupling": {"sign": "as of holes", "Hall_density_1e22_per_cm3": 5.39, "Hall_density_per_atom": 1.42, "Hall_mobility_for_each_nm_of_path_cm2_V_s": 0.179}}, "by_band_in_r²SCAN_for_equal_paths": {"about": "The bands near the Fermi level, upwards in energy, but for those with next to no part. Two that a screw axis sticks together on a face of the zone count as one.", "bands": [{"percent_of_the_conductivity": 0.6, "part_of_the_mean_Hall_coefficient_1e-10_m3_C": 1.27}, {"percent_of_the_conductivity": 1.9, "part_of_the_mean_Hall_coefficient_1e-10_m3_C": 2.69}, {"percent_of_the_conductivity": 7.9, "part_of_the_mean_Hall_coefficient_1e-10_m3_C": 5.24}, {"percent_of_the_conductivity": 42.3, "part_of_the_mean_Hall_coefficient_1e-10_m3_C": 26.0}, {"percent_of_the_conductivity": 44.3, "part_of_the_mean_Hall_coefficient_1e-10_m3_C": -29.1}, {"percent_of_the_conductivity": 2.7, "part_of_the_mean_Hall_coefficient_1e-10_m3_C": -2.52}, {"percent_of_the_conductivity": 0.2, "part_of_the_mean_Hall_coefficient_1e-10_m3_C": -0.318}, {"percent_of_the_conductivity": 0.0, "part_of_the_mean_Hall_coefficient_1e-10_m3_C": -0.037}]}, "magnetoresistance": {"about": "The rise of the resistivity in a field, in % and to no finer than 0.001, for equal paths. It depends only on the field times the path. A mean is over fields and currents along x, y and z. These values have no lab check.", "transverse_mean": {"r²SCAN": {"100 T nm": 7.4, "1000 T nm": 180.0}, "PBEsol": {"100 T nm": 7.3, "1000 T nm": 170.0}, "LAK": {"100 T nm": 7.4, "1000 T nm": 180.0}, "HSE06": {"100 T nm": 6.7, "1000 T nm": 200.0}, "r²SCAN with spin–orbit coupling": {"100 T nm": 7.3, "1000 T nm": 170.0}}, "longitudinal_mean": {"r²SCAN": {"100 T nm": 3.2, "1000 T nm": 29.0}, "PBEsol": {"100 T nm": 3.6, "1000 T nm": 37.0}, "LAK": {"100 T nm": 3.1, "1000 T nm": 27.0}, "HSE06": {"100 T nm": 2.4, "1000 T nm": 22.0}, "r²SCAN with spin–orbit coupling": {"100 T nm": 3.4, "1000 T nm": 31.0}}}, "Fermi_surface": {"r²SCAN": {"rho_lambda_1e-16_ohm_m2": 63.6, "mean_speed_1e5_m_s": 1.21, "ballistic_conductance_1e15_S_m2": {"(001)": 0.117, "(110)": 0.118, "(111)": 0.117}}, "PBEsol": {"rho_lambda_1e-16_ohm_m2": 61.9, "mean_speed_1e5_m_s": 1.11, "ballistic_conductance_1e15_S_m2": {"(001)": 0.121, "(110)": 0.121, "(111)": 0.12}}, "LAK": {"rho_lambda_1e-16_ohm_m2": 67.0, "mean_speed_1e5_m_s": 1.23, "ballistic_conductance_1e15_S_m2": {"(001)": 0.111, "(110)": 0.112, "(111)": 0.112}}, "HSE06": {"rho_lambda_1e-16_ohm_m2": 74.0, "mean_speed_1e5_m_s": 1.5, "ballistic_conductance_1e15_S_m2": {"(001)": 0.0999, "(110)": 0.102, "(111)": 0.101}}, "r²SCAN with spin–orbit coupling": {"rho_lambda_1e-16_ohm_m2": 64.5, "mean_speed_1e5_m_s": 1.16, "ballistic_conductance_1e15_S_m2": {"(001)": 0.115, "(110)": 0.116, "(111)": 0.116}}}, "at_0_K": {"Hall_coefficient_1e-10_m3_C": {"r²SCAN": {"equal_mean_free_paths": 56.9, "equal_relaxation_times": 15.5}, "PBEsol": {"equal_mean_free_paths": 138.0, "equal_relaxation_times": -20.9}, "LAK": {"equal_mean_free_paths": -98.9, "equal_relaxation_times": -153.0}, "HSE06": {"equal_mean_free_paths": -116.0, "equal_relaxation_times": -268.0}, "r²SCAN with spin–orbit coupling": {"equal_mean_free_paths": -104.0, "equal_relaxation_times": -195.0}}, "largest_change_of_a_component_with_finer_meshes_and_sheets_in_r²SCAN": {"equal_mean_free_paths": {"1e-10_m3_C": 0.19, "percent_of_the_largest_component": 0.3}, "equal_relaxation_times": {"1e-10_m3_C": 0.41, "percent_of_the_largest_component": 2.7}}}, "copper_calculated_likewise": {"Hall_coefficient_at_295_K_1e-10_m3_C": {"with_the_phonons'_scattering": {"r²SCAN": -0.399, "PBEsol": -0.389, "RPBE": -0.477}, "equal_mean_free_paths": {"r²SCAN": -0.357, "PBEsol": -0.358, "LAK": -0.35, "HSE06": -0.375}, "equal_relaxation_times": {"r²SCAN": -0.452, "PBEsol": -0.453, "LAK": -0.444, "HSE06": -0.472}}, "transverse_magnetoresistance_at_100_T_nm_percent": {"r²SCAN": 0.027, "PBEsol": 0.027, "LAK": 0.027, "HSE06": 0.028}}, "structure_in_r²SCAN": {"conventional_cell": {"lengths_A": [13.6214, 13.6214, 13.6214], "angles_deg": [90.0, 90.0, 90.0]}, "primitive_vectors_A": [[0.0, 6.8107, 6.8107], [6.8107, 0.0, 6.8107], [6.8107, 6.8107, 0.0]], "fractional_sites": [["Y", 0.0965, 0.0965, 0.0965], ["Y", 0.0965, 0.0965, 0.7105], ["Y", 0.0965, 0.7105, 0.0965], ["Y", 0.7105, 0.0965, 0.0965], ["Y", 0.6892, 0.3108, 0.3108], ["Y", 0.3108, 0.6892, 0.6892], ["Y", 0.3108, 0.6892, 0.3108], ["Y", 0.6892, 0.3108, 0.6892], ["Y", 0.3108, 0.3108, 0.6892], ["Y", 0.6892, 0.6892, 0.3108], ["Y", 0.9399, 0.5601, 0.5601], ["Y", 0.5601, 0.9399, 0.9399], ["Y", 0.5601, 0.9399, 0.5601], ["Y", 0.9399, 0.5601, 0.9399], ["Y", 0.5601, 0.5601, 0.9399], ["Y", 0.9399, 0.9399, 0.5601], ["Ru", 0.8889, 0.8889, 0.8889], ["Ru", 0.8889, 0.8889, 0.3333], ["Ru", 0.8889, 0.3333, 0.8889], ["Ru", 0.3333, 0.8889, 0.8889], ["Cd", 0.3293, 0.3293, 0.3293], ["Cd", 0.3293, 0.3293, 0.012], ["Cd", 0.3293, 0.012, 0.3293], ["Cd", 0.012, 0.3293, 0.3293]]}, "notes_on_the_results": {"doubts": ["In HSE06 the program warned of a possible lower state, with a gap or unpaired spins, though true metals can get that warning too. None was searched for.", "In r²SCAN its bands' parts of the mean Hall coefficient for equal paths nearly cancel, so unequal scattering could change even its sign."]}, "run_times": ["r²SCAN relaxation of the crystal, with a search for lower electronic states, in our DFT code (24 atoms): 412 s on 32 vCPUs (AMD EPYC 9755).", "r²SCAN Fermi sheets at 295 K, with their orbits in a magnetic field, in our DFT code, in which at least one calculation stopped for want of memory: 149 s on 16 vCPUs (Intel Xeon).", "r²SCAN Fermi sheets at 295 K, with their orbits in a magnetic field, in our DFT code (24 atoms): 257 s on 16 vCPUs (Intel Xeon).", "r²SCAN Fermi sheets at 0 K, with their orbits in a magnetic field, in our DFT code, 2 runs (24 atoms): 97 to 156 s each on 16 vCPUs (Intel Xeon).", "PBEsol Fermi sheets at 295 K, with their orbits in a magnetic field, in our DFT code, in which at least one calculation stopped for want of memory: 198 s on 16 vCPUs (Intel Xeon).", "PBEsol Fermi sheets at 295 K, with their orbits in a magnetic field, in our DFT code (24 atoms): 142 s on 16 vCPUs (Intel Xeon).", "PBEsol Fermi sheets at 0 K, with their orbits in a magnetic field, in our DFT code (24 atoms): 71 s on 16 vCPUs (Intel Xeon).", "LAK Fermi sheets at 295 K, with their orbits in a magnetic field, in our DFT code, in which at least one calculation stopped for want of memory: 204 s on 16 vCPUs (AMD EPYC 9755).", "LAK Fermi sheets at 295 K, with their orbits in a magnetic field, in our DFT code (24 atoms): 180 s on 16 vCPUs (Intel Xeon).", "LAK Fermi sheets at 0 K, with their orbits in a magnetic field, in our DFT code (24 atoms): 113 s on 16 vCPUs (Intel Xeon).", "HSE06 Fermi sheets at 295 K, with their orbits in a magnetic field, in our DFT code, in which at least one calculation stopped for want of memory: 332 s on 16 vCPUs (Intel Xeon).", "HSE06 Fermi sheets at 295 K, with their orbits in a magnetic field, in our DFT code (24 atoms): 157 s on 16 vCPUs (Intel Xeon).", "HSE06 Fermi sheets at 0 K, with their orbits in a magnetic field, in our DFT code (24 atoms): 331 s on 16 vCPUs (Intel Xeon).", "r²SCAN with spin–orbit coupling Fermi sheets at 295 K, with their orbits in a magnetic field, in our DFT code, in which at least one calculation stopped for want of memory: 623 s on 16 vCPUs (Intel Xeon).", "r²SCAN with spin–orbit coupling Fermi sheets at 295 K, with their orbits in a magnetic field, in our DFT code (24 atoms): 221 s on 16 vCPUs (AMD EPYC).", "r²SCAN with spin–orbit coupling Fermi sheets at 0 K, with their orbits in a magnetic field, in our DFT code (24 atoms): 393 s on 16 vCPUs (Intel Xeon).", "r²SCAN Fermi sheets at 295 K, for the sum over their triangles, in our DFT code, in which at least one calculation stopped for want of memory, 2 runs: 242 to 365 s each on 16 vCPUs (Intel Xeon).", "r²SCAN Fermi sheets at 295 K, for the sum over their triangles, in our DFT code, 2 runs (24 atoms): 340 to 529 s each on 32 vCPUs (AMD EPYC, Intel Xeon).", "PBEsol Fermi sheets at 295 K, for the sum over their triangles, in our DFT code, in which at least one calculation stopped for want of memory, 2 runs: 196 to 214 s each on 16 vCPUs (Intel Xeon).", "PBEsol Fermi sheets at 295 K, for the sum over their triangles, in our DFT code, 2 runs (24 atoms): 269 to 430 s each on 32 vCPUs (AMD EPYC).", "LAK Fermi sheets at 295 K, for the sum over their triangles, in our DFT code, in which at least one calculation stopped for want of memory, 2 runs: 202 to 234 s each on 16 vCPUs (Intel Xeon).", "LAK Fermi sheets at 295 K, for the sum over their triangles, in our DFT code, 2 runs (24 atoms): 192 to 352 s each on 32 vCPUs (AMD EPYC).", "HSE06 Fermi sheets at 295 K, for the sum over their triangles, in our DFT code, 2 runs (24 atoms): 797 to 2,050 s each on 16 vCPUs (Intel Xeon).", "r²SCAN with spin–orbit coupling Fermi sheets at 295 K, for the sum over their triangles, in our DFT code, in which at least one calculation stopped for want of memory, 2 runs: 569 to 1,193 s each on 16 vCPUs (AMD EPYC).", "r²SCAN with spin–orbit coupling Fermi sheets at 295 K, for the sum over their triangles, in our DFT code, in which at least one calculation stopped for want of memory, 2 runs: 470 to 504 s each on 32 vCPUs (Intel Xeon).", "r²SCAN with spin–orbit coupling Fermi sheets at 295 K, for the sum over their triangles, in our DFT code, 2 runs (24 atoms): 932 to 2,237 s each on 32 vCPUs (AMD EPYC)."]}